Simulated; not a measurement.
{"formula": "BaSO3", "space_group": "Pm", "property": "piezoelectric response", "method": {"name": "r²SCAN, from the Berry phases and stresses of strained cells, the Born charges and the vibrations at Γ, at 0 K", "program": "dft", "known_error": "In our tests of r²SCAN on three crystals like wurtzite, d₃₃ was 2 to 20% from the measured one, and a soft crystal's coefficients, or those whose electrons' and atoms' parts largely cancel, can be much further off."}, "notes": ["The coefficients are the independent ones of one domain, in Voigt's notation, with x along a and y in the plane of a and b. e is for a held strain, and d for a free crystal. Both change sign in the inverted crystal.", "The remaining notes are on the crystal's structure and ground state.", "The gap in r²SCAN is typically 20 to 30% too narrow, by our tests."], "caution": "Some of these results are doubtful; see the notes after them.", "values": {"largest_longitudinal_e_C_per_m2": 0.29, "largest_longitudinal_d_pC_per_N": null, "largest_shear_d_pC_per_N": null, "size_of_hydrostatic_d_pC_per_N": null, "largest_longitudinal_g_mV_m_per_N": null, "largest_thickness_coupling_k2_percent": 1.6, "largest_shear_thickness_coupling_k2_percent": null, "largest_clamped_film_e31f_C_per_m2": null, "largest_harvesting_figure_GPa": null, "e_C_per_m2": {"e11": -0.07, "e12": -0.09, "e13": 0.06, "e15": 0.15, "e24": 0.05, "e26": -0.13, "e31": 0.01, "e32": 0.02, "e33": -0.04, "e35": 0.27}, "d_pC_per_N": null, "elastic_constants_GPa": {"C11": 101, "C12": 48.1, "C13": 23.5, "C22": 102, "C23": 27.4, "C33": 86.6, "C44": 21.0, "C55": 3.8, "C66": 31.4, "C15": 1.3, "C25": 2.6, "C35": 4.8, "C46": 1.6}}, "structure": {"cell": {"a": 4.662, "b": 5.49, "c": 6.842, "beta": 107.72}, "sites": [["Ba", "1a", 0, 0, 0], ["Ba", "1b", 0.3023, 0.5, 0.5545], ["S", "1a", 0.7249, 0, 0.4558], ["S", "1b", 0.5004, 0.5, 0.0907], ["O", "1a", 0.3807, 0, 0.4061], ["O", "1b", 0.1924, 0.5, 0.1302], ["O", "2c", 0.4853, 0.279, 0.9504], ["O", "2c", 0.8289, 0.2204, 0.598]], "relaxed_in": "r²SCAN", "starting_structure": "a calculated one from the Alexandria database"}, "ground_state": {"method": "r²SCAN", "program": "dft", "energy_above_hull_meV_per_atom": 100, "magnetic_order": "none"}, "notes_on_the_results": {"notes": ["The longitudinal e is largest in size along (x, y, z) = (0.65, 0.00, 0.76), at +0.29 C/m². Of that, +0.07 comes from the electrons with the atoms held, and +0.22 from the atoms' shifts, to which the vibration at 53 cm⁻¹ (64% Ba, 20% O and 16% S, by kinetic energy) gives +0.17.", "A plate's most nearly longitudinal thickness vibration has a coupling k² of up to 1.6%, with the plate's normal along (x, y, z) = (0.67, 0.00, 0.74). Along it, the static permittivity with the cell held is 8.2, and the stiffness against stretching is 68 GPa. A shear thickness vibration's k² is too unsure to count as a result, since a small error in the forces would change it by more than a quarter.", "A clamped film's transverse coefficient e₃₁,f is too unsure to count as a result, since a small error in the forces would change it by more than a quarter.", "The strain coefficients d are too unsure to count one by one, since together they would change by more than a quarter with C₁₁, C₂₂, … C₆₆ each 1 GPa stiffer and the vibrations stiffer by their likely error. Most of that change comes from the vibrations, the lowest of which is at 53 cm⁻¹. So stiffened, the largest longitudinal d would be 21.0 pC/N, a plate's largest voltage coefficient g would be 251 mV m/N and the largest shear coefficient would be 42.0 pC/N. The hydrostatic coefficient is too unsure to count as a result, since a small error in the forces would change it by more than a quarter.", "Those oversensitive figures came out as follows: the shear k² 22.7%, e₃₁,f 0.81 C/m², e₃₁,f²/ε 7.9 GPa, the largest longitudinal d 40.2 pC/N, a plate's largest g 410.5 mV m/N, the largest shear coefficient 81.2 pC/N and the hydrostatic coefficient 5.6 pC/N.", "The remaining notes are on the crystal's structure and ground state.", "Another structure of this formula, one from the Materials Project in space group P2_1/m, lies 14 meV per atom below the crystal."]}, "run_times": {"this_property": ["r²SCAN DFPT Γ-point phonons, permittivity and Born charges with their ground state (10 atoms, 60 k-points, further k-points of its own for the field's response): 35 s on 16 vCPUs (Intel Xeon).", "r²SCAN single point with Berry-phase polarisation, 9 runs (10 atoms, 120 k-points): 17 to 24 s each on 4 vCPUs (Intel Xeon), summing to 3.0 min.", "Together these used 22 vCPU-minutes."]}}